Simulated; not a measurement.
{"material": "amorphous SiO₂/largely crystalline HfO₂ with an oxide layer of 75% Nb and 25% Mg", "family": "dipole layers between amorphous silica and largely crystalline hafnia", "design": {"dopant": "Mg", "codopant": "Nb", "share": 75}, "added_cations_1e14_per_cm2": {"Mg": 1.81, "Nb": 5.44}, "method": "Learned potentials made this structure. NEP89 quenched the two films, and PET-MAD relaxed them, and then, with every mass set to 25 u, melted the middle of the stack at 5000 K, held it at 3200 K for 4.5 ps, cooled it to 1400 K in 9 ps and then to 100 K, and relaxed it. r²SCAN at 500 eV (PAW, Γ point, dipole correction) then relaxed it for up to 12 steps, towards 0.12 eV/Å. Atoms tagged 0 stayed where the potentials put them, and those tagged 2 moved as one body. The undoped stacks' and crystalline oxides' values were calculated beforehand in the DFT code, with the same PAW files. A threshold shift is the vacuum step of a blank, which is the same stack with a layer of HfO₂, less this stack's.", "check_against_measurements": "This method missed its check: for six elements, differences between mean shifts were 0.32 V off, where 0.25 was allowed and predicting no change gives 0.44. That supports a large change's direction, and not its size. The other quantities are unchecked. No measured shift was compared for Nb.", "limits": "There is no silicon channel, gate metal or fixed charge, and the layer was put at the interface by hand. The potentials have no explicit long-range electrostatics. PET-MAD's energies favour large dipoles more than r²SCAN's do, so it probably exaggerates differences between layers. The slab's free faces can set its gap. The melt's height is fixed by an assumed volume for each oxide, which the added thickness mostly repeats.", "note": "This is one small glass. Its step scatters from glass to glass by 0.6 to 1.2 V, depending on the layer, so only the mean of many is a prediction. A state's shares are as the DFT code divides it among the atoms, and another division would give other shares.", "zero_of_the_shifts": "The blank only adds HfO₂ to HfO₂, which should shift nothing, yet its vacuum step lies 0.26 ± 0.05 V from that of the stack with no layer, for an unknown cause. So the zero of these shifts is unsure by about that much, and those from the blank were mostly more negative than the measured ones. This layer's mean shift is negative from the blank and positive from the stack with no layer, so the calculation doesn't show which way it moves a threshold.", "threshold_shift_of_all_cells_V": {"mean": -0.23, "standard_error": 0.07, "cells": 128, "mean_from_the_stack_with_no_layer": 0.035}, "r2SCAN": {"vacuum_step_hafnia_less_silica_eV": -1.487, "slab_gap_eV": 3.588, "highest_filled_state_shares": {"Si": 0.0, "O": 0.95, "Hf": 0.05, "Nb": 0.0, "Mg": 0.0}, "lowest_empty_state_shares": {"Si": 0.0, "O": 0.34, "Hf": 0.06, "Nb": 0.59, "Mg": 0.0}, "threshold_shift_V": -0.308, "largest_force_left_eV_per_angstrom": 0.117, "dopants": {"Mg": {"effective_coordination_number": 4.09, "oxygen_bond_angstrom": 2.01, "share_of_its_oxygens_on_Si": 0.22, "share_of_its_oxygens_on_Hf": 0.56}, "Nb": {"effective_coordination_number": 4.37, "oxygen_bond_angstrom": 1.891, "share_of_its_oxygens_on_Si": 0.2, "share_of_its_oxygens_on_Hf": 0.6}}, "Si_O_Si_bridges": 44, "oxygens_on_one_Si": 8, "O_O_bonds": 0}, "structure_from_the_learned_potentials": {"cell_angstrom": [10.5, 10.5, 29.0], "elements": "Si O O Si O O Si O O O O O O O O O O O Si Si O Si O O O O Si Si O O Si O O Si Si O Si O Si Si O O O O Si Si O O O O O O O Si Si O O O Si Si Si O O Si O O O Si O O O Si O O O O Hf O O O O Hf O O O O Hf O O O O O O Hf O Hf O O Hf O O O O Hf Hf Hf Hf Hf O Hf Hf Hf Hf O Hf Hf Hf O Hf O O O O Hf O Hf O O O O O O O O O O Hf O O Hf O Hf O O O O Nb O O O Nb Mg O O O Nb O Nb Nb O O O O Mg O Nb O O O", "tags": "0010011010001101100100001001101110110010011110000110110111001001011101011112112111121122221212222122122211212111212211221112211122121222112221121111111111111111111111111", "positions_angstrom": [[9.808, 4.388, 6.078], [6.827, 3.411, 7.872], [10.087, 6.834, 12.11], [0.954, 9.727, 6.525], [6.502, 7.398, 5.529], [4.865, 6.765, 9.982], [3.008, 4.516, 9.293], [2.878, 5.903, 8.434], [8.532, 7.581, 9.885], [0.759, 0.532, 5.54], [5.803, 4.938, 6.081], [9.678, 7.114, 7.533], [3.407, 4.875, 10.85], [5.425, 1.734, 9.84], [9.866, 4.404, 7.692], [3.076, 8.431, 9.215], [10.443, 1.228, 11.745], [4.779, 7.23, 7.366], [6.358, 0.833, 6.513], [9.21, 1.629, 10.754], [8.28, 4.0, 5.684], [10.03, 7.358, 5.97], [0.396, 3.266, 5.585], [7.738, 0.859, 7.412], [6.393, 3.874, 10.54], [0.888, 8.255, 5.844], [6.811, 3.658, 6.275], [9.793, 7.861, 10.871], [1.719, 9.743, 11.39], [4.859, 0.7, 7.229], [10.452, 4.063, 9.164], [2.733, 7.313, 11.522], [6.824, 3.958, 13.197], [3.263, 0.778, 7.664], [5.776, 3.199, 9.163], [10.137, 5.212, 10.283], [3.914, 7.117, 8.709], [10.159, 9.804, 7.547], [6.625, 2.951, 11.895], [6.037, 6.415, 6.724], [4.265, 3.652, 8.69], [1.121, 4.397, 12.31], [7.913, 1.992, 11.64], [1.564, 3.794, 9.157], [4.022, 6.33, 11.325], [0.844, 1.93, 6.39], [7.196, 6.24, 7.883], [6.655, 10.052, 5.532], [10.175, 5.834, 5.403], [6.176, 0.056, 17.7], [9.262, 4.59, 13.013], [2.39, 1.992, 6.953], [0.636, 7.926, 9.964], [4.023, 1.161, 10.552], [7.415, 8.677, 5.926], [9.617, 9.262, 11.669], [9.64, 2.882, 9.88], [3.113, 0.834, 9.252], [9.21, 0.554, 8.059], [8.287, 7.394, 8.301], [0.35, 10.199, 12.144], [6.299, 2.237, 5.668], [8.869, 8.301, 5.282], [2.086, 8.404, 10.513], [10.222, 1.77, 7.59], [7.469, 6.58, 13.634], [4.41, 10.419, 11.478], [7.876, 5.061, 13.82], [7.6, 8.695, 7.569], [8.976, 0.459, 9.65], [2.43, 9.941, 7.193], [10.302, 5.247, 11.91], [6.465, 5.798, 20.035], [3.472, 1.354, 14.288], [0.78, 0.214, 16.517], [6.467, 8.899, 23.707], [6.653, 4.923, 16.787], [2.762, 7.587, 19.166], [2.969, 8.902, 23.709], [8.417, 9.904, 17.017], [7.91, 8.499, 19.153], [4.962, 0.133, 13.385], [3.591, 3.112, 16.303], [4.714, 6.496, 21.704], [6.394, 8.25, 15.642], [10.355, 7.077, 18.227], [4.712, 2.498, 23.28], [9.965, 6.46, 23.665], [1.216, 9.221, 21.895], [2.966, 3.647, 23.718], [1.264, 4.725, 18.254], [6.463, 1.205, 23.651], [3.59, 4.009, 13.638], [2.966, 10.336, 22.175], [1.208, 1.25, 21.696], [6.468, 10.336, 22.178], [4.712, 1.246, 21.695], [9.732, 8.27, 15.409], [9.967, 10.34, 22.181], [9.967, 8.904, 23.713], [9.944, 5.414, 20.106], [4.717, 9.219, 21.889], [8.216, 1.249, 21.699], [4.717, 7.752, 23.285], [1.28, 6.306, 19.558], [1.147, 1.075, 19.63], [1.213, 2.498, 23.285], [2.47, 1.402, 16.126], [6.46, 3.647, 23.708], [3.258, 3.818, 18.191], [8.181, 0.122, 19.28], [8.265, 6.464, 19.439], [8.218, 7.752, 23.286], [1.211, 2.551, 14.498], [6.464, 5.087, 22.184], [2.964, 5.088, 22.191], [4.668, 0.676, 19.132], [3.551, 0.146, 17.299], [1.216, 7.754, 23.29], [9.964, 1.208, 23.656], [8.318, 4.641, 18.278], [2.908, 0.072, 20.006], [2.032, 7.832, 16.389], [9.966, 5.09, 22.192], [8.219, 6.498, 21.703], [4.613, 6.551, 19.507], [10.085, 10.356, 19.948], [4.755, 5.264, 17.95], [8.216, 3.972, 21.898], [8.22, 9.221, 21.893], [5.126, 8.207, 18.319], [2.966, 6.459, 23.662], [7.332, 6.735, 17.534], [2.962, 1.205, 23.646], [1.215, 3.974, 21.903], [6.469, 6.457, 23.656], [5.094, 3.095, 14.734], [1.96, 2.133, 18.107], [4.711, 3.97, 21.893], [8.214, 2.501, 23.285], [9.963, 3.649, 23.718], [7.33, 1.262, 16.466], [4.474, 2.573, 19.09], [1.212, 6.501, 21.708], [6.3, 2.979, 16.609], [10.16, 3.001, 16.763], [5.867, 7.78, 13.744], [6.005, 1.137, 14.911], [6.37, 0.101, 20.135], [0.454, 10.162, 13.761], [9.95, 10.18, 15.391], [10.183, 3.816, 14.996], [5.552, 5.036, 15.211], [0.475, 5.539, 15.485], [8.28, 1.784, 18.265], [6.824, 8.596, 17.382], [10.4, 2.628, 19.816], [2.27, 3.013, 12.981], [0.392, 7.098, 16.354], [6.548, 9.245, 12.96], [5.436, 2.136, 12.616], [3.054, 5.165, 20.013], [8.24, 4.648, 15.346], [3.274, 8.71, 17.579], [8.812, 1.107, 15.06], [9.965, 3.707, 18.374], [4.338, 8.855, 14.129], [2.996, 2.12, 11.444], [4.957, 6.483, 12.604]]}, "structure_after_r2SCAN": {"cell_angstrom": [10.5, 10.5, 29.0], "elements": "Si O O Si O O Si O O O O O O O O O O O Si Si O Si O O O O Si Si O O Si O O Si Si O Si O Si Si O O O O Si Si O O O O O O O Si Si O O O Si Si Si O O Si O O O Si O O O Si O O O O Hf O O O O Hf O O O O Hf O O O O O O Hf O Hf O O Hf O O O O Hf Hf Hf Hf Hf O Hf Hf Hf Hf O Hf Hf Hf O Hf O O O O Hf O Hf O O O O O O O O O O Hf O O Hf O Hf O O O O Nb O O O Nb Mg O O O Nb O Nb Nb O O O O Mg O Nb O O O", "tags": "0010011010001101100100001001101110110010011110000110110111001001011101011112112111121122221212222122122211212111212211221112211122121222112221121111111111111111111111111", "positions_angstrom": [[9.808, 4.388, 6.078], [6.827, 3.411, 7.872], [10.172, 6.829, 12.071], [0.954, 9.727, 6.525], [6.502, 7.398, 5.529], [4.877, 6.748, 9.964], [3.014, 4.51, 9.275], [2.878, 5.903, 8.434], [8.561, 7.592, 9.888], [0.759, 0.532, 5.54], [5.803, 4.938, 6.081], [9.678, 7.114, 7.533], [3.421, 4.862, 10.836], [5.473, 1.722, 9.779], [9.866, 4.404, 7.692], [3.112, 8.445, 9.188], [10.532, 1.233, 11.715], [4.779, 7.23, 7.366], [6.358, 0.833, 6.513], [9.296, 1.623, 10.735], [8.28, 4.0, 5.684], [10.03, 7.358, 5.97], [0.396, 3.266, 5.585], [7.738, 0.859, 7.412], [6.45, 3.872, 10.483], [0.888, 8.255, 5.844], [6.811, 3.658, 6.275], [9.841, 7.878, 10.859], [1.803, 9.769, 11.311], [4.859, 0.7, 7.229], [10.5, 4.055, 9.131], [2.753, 7.308, 11.485], [6.942, 3.891, 13.111], [3.263, 0.778, 7.664], [5.782, 3.2, 9.136], [10.276, 5.249, 10.207], [3.914, 7.117, 8.709], [10.159, 9.804, 7.547], [6.716, 2.919, 11.794], [6.037, 6.415, 6.724], [4.265, 3.652, 8.69], [1.249, 4.452, 12.285], [7.98, 1.939, 11.594], [1.601, 3.748, 9.104], [4.039, 6.32, 11.306], [0.844, 1.93, 6.39], [7.196, 6.24, 7.883], [6.655, 10.052, 5.532], [10.175, 5.834, 5.403], [6.487, -0.002, 17.425], [9.342, 4.504, 12.795], [2.39, 1.992, 6.953], [0.666, 7.951, 9.926], [4.092, 1.137, 10.51], [7.415, 8.677, 5.926], [9.717, 9.268, 11.692], [9.684, 2.907, 9.89], [3.137, 0.82, 9.245], [9.21, 0.554, 8.059], [8.287, 7.394, 8.301], [0.466, 10.214, 12.109], [6.299, 2.237, 5.668], [8.869, 8.301, 5.282], [2.12, 8.411, 10.472], [10.222, 1.77, 7.59], [7.617, 6.515, 13.414], [4.485, 10.385, 11.415], [8.021, 5.006, 13.671], [7.6, 8.695, 7.569], [9.029, 0.452, 9.649], [2.43, 9.941, 7.193], [10.423, 5.256, 11.828], [6.841, 5.757, 19.746], [3.708, 1.326, 14.167], [1.085, 0.181, 16.521], [6.85, 8.825, 23.429], [6.945, 4.881, 16.641], [3.135, 7.543, 18.865], [3.352, 8.828, 23.431], [8.763, 9.89, 16.822], [8.283, 8.458, 18.904], [5.155, 0.082, 13.283], [3.881, 3.096, 16.12], [5.096, 6.422, 21.426], [6.795, 8.253, 15.408], [10.697, 7.028, 17.972], [5.095, 2.424, 23.002], [10.348, 6.386, 23.387], [1.598, 9.147, 21.617], [3.348, 3.573, 23.44], [1.638, 4.71, 17.995], [6.846, 1.131, 23.373], [3.803, 4.027, 13.552], [3.349, 10.262, 21.897], [1.591, 1.176, 21.418], [6.85, 10.262, 21.9], [5.094, 1.172, 21.417], [10.06, 8.258, 15.242], [10.35, 10.266, 21.903], [10.35, 8.83, 23.435], [10.33, 5.338, 19.832], [5.099, 9.145, 21.611], [8.599, 1.175, 21.421], [5.1, 7.678, 23.007], [1.657, 6.284, 19.283], [1.505, 0.978, 19.35], [1.596, 2.424, 23.007], [2.737, 1.394, 15.97], [6.843, 3.573, 23.43], [3.623, 3.78, 18.004], [8.549, 0.1, 19.063], [8.653, 6.425, 19.17], [8.601, 7.678, 23.008], [1.444, 2.507, 14.37], [6.847, 5.013, 21.906], [3.347, 5.014, 21.913], [5.018, 0.608, 18.882], [3.858, 0.11, 17.07], [1.599, 7.68, 23.012], [10.346, 1.134, 23.378], [8.682, 4.591, 18.047], [3.268, 0.001, 19.749], [2.371, 7.701, 16.111], [10.348, 5.016, 21.914], [8.602, 6.424, 21.425], [4.981, 6.531, 19.265], [10.45, 10.27, 19.694], [5.097, 5.236, 17.73], [8.599, 3.898, 21.62], [8.602, 9.147, 21.615], [5.489, 8.161, 18.06], [3.349, 6.385, 23.384], [7.717, 6.698, 17.275], [3.344, 1.131, 23.368], [1.598, 3.9, 21.625], [6.852, 6.382, 23.378], [5.344, 3.089, 14.568], [2.308, 2.149, 17.937], [5.094, 3.895, 21.615], [8.597, 2.427, 23.007], [10.346, 3.575, 23.44], [7.609, 1.248, 16.243], [4.855, 2.506, 18.842], [1.594, 6.427, 21.43], [6.583, 2.944, 16.396], [10.506, 2.965, 16.581], [6.051, 7.73, 13.597], [6.308, 1.121, 14.674], [6.723, 0.013, 19.864], [0.726, 10.176, 13.702], [10.257, 10.179, 15.355], [10.363, 3.742, 14.804], [5.843, 5.051, 15.071], [0.704, 5.472, 15.187], [8.564, 1.747, 18.04], [7.194, 8.555, 17.158], [10.726, 2.516, 19.58], [2.453, 3.081, 12.885], [0.712, 7.017, 16.082], [6.652, 9.155, 12.698], [5.511, 2.117, 12.478], [3.424, 5.133, 19.762], [8.488, 4.597, 15.165], [3.657, 8.636, 17.216], [9.157, 1.118, 14.917], [10.342, 3.674, 18.188], [4.59, 8.845, 14.16], [3.083, 2.119, 11.375], [4.99, 6.457, 12.568]]}, "run_times": ["melt and quench of 2 cells with the learned potential PET-MAD, 64 runs (169 atoms): 3,470 to 7,090 s each on 4 vCPUs (AMD EPYC, Intel Xeon).", "r²SCAN relaxation, 128 runs (169 atoms): 114 to 1,054 s each on 16 vCPUs (AMD EPYC, Intel Xeon).", "HSE06 single point, 4 runs (169 atoms): 475 to 845 s each on 16 vCPUs (AMD EPYC, Intel Xeon)."]}